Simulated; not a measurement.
{"formula": "In7AlP8", "space_group": "F-43m", "property": "point defect", "of": {"defect": "Si on Al's site"}, "method": {"name": "HSE06 supercell at one k-point, with the atoms held where r²SCAN+rVV10 left them after a search in PBEsol, and corrected for its size", "program": "VASP 6.6.1, with our DFT code for the band gap and the permittivities, and pydefect 0.10.1 for the correction", "known_error": "Twenty donors' levels were 0.13 eV from measured ones on average, but the eight deeper than 0.1 eV were 0.3 off and the worst 1.2."}, "notes": ["Charges from +1 to −1 were calculated, in a supercell of 64 atoms whose images lie 11.7 Å apart. There, at one mean-value k-point, away from Γ, VASP relaxed seven defect structures with PBEsol, and then, with r²SCAN+rVV10, the best at each charge that the defect held. A relaxation stops, often at its first step in the second functional, once it is predicted to gain under 4 meV more in the first or 8 meV in the second, and that gain is counted. One that runs out of steps may have up to 50 meV left. The size correction (after Kumagai and Oba) uses a static permittivity of 12.0.", "A DX centre isn't ruled out, since the search has missed that deep state of charge −1 in other such donors. Only the nearest neighbours are listed, so longer bonds may be left out.", "A shallow level's depth isn't the hybrid's own, since the model takes its mass and permittivity from the study in r²SCAN.", "The remaining notes are on the crystal's structure and ground state.", "The gap in r²SCAN+rVV10 is typically 20 to 30% too narrow, by our tests."], "values": {"host_band_gap_eV": 1.7, "stable_charges": [1, 0], "transition_levels": [{"charges": "+1/0", "above_valence_band_eV": 1.69, "below_conduction_band_eV": 0.01, "kind": "shallow donor"}]}, "structure": {"cell": {"a": 11.663}, "sites": [["In", "4a", 0, 0, 0], ["In", "24g", 0.0006, 0.25, 0.25], ["Al", "4b", 0.5, 0.5, 0.5], ["P", "16e", 0.3806, 0.3806, 0.3806], ["P", "16e", 0.875, 0.875, 0.875]], "relaxed_in": "r²SCAN+rVV10", "starting_structure": "an ordered model of a disordered alloy, made by putting other elements into a structure from the Materials Project or the Crystallography Open Database and relaxing it with the learned potential PET-OMat"}, "ground_state": {"method": "r²SCAN+rVV10", "program": "our DFT code", "energy_above_hull_meV_per_atom": 9, "magnetic_order": "none"}, "notes_on_the_results": {"notes": ["VASP then ran HSE06 on two of the defect's structures and on the perfect cell, with the atoms held. Those are the states that were stable in r²SCAN or might become so, and the hybrid hasn't tested any other charge. The valence-band top is the perfect cell's highest level, moved by r²SCAN's step from its k-point to the true top, and the gap of 1.7 eV is HSE06's by our DFT code.", "As the Fermi level rises through the gap, the defect's charge goes from +1 to 0. (+1/0) is shallow: no deeper state of its electron was found, and a hydrogen-like model with a calculated band mass of 0.12 free-electron masses binds it by roughly 0.012 eV. No negative state was found to be stable in the gap.", "Counting from the valence-band top, the study from r²SCAN+rVV10's energies, in the same gap, has (+1/0) shallow, about 0.012 eV from the conduction-band bottom by a hydrogen-like model.", "At a charge of +1, it has 4 P at 2.32 Å, where Al had 4 P at 2.41 Å."]}, "run_times": {"this_property": ["Our DFT code, r²SCAN single point, 2 runs (16 atoms): 6 s (3×3×3 k-mesh) and 10 s (5×5×5 k-mesh) on 4 vCPUs (AMD EPYC).", "Our DFT code, r²SCAN single point with band energies, 3 runs (16 atoms): from 11 s (3×3×3 k-mesh, bands at 2 k-points) to 17 s (4×4×4 k-mesh, bands at 4 k-points) on 4 vCPUs (AMD EPYC), summing to 42 s.", "Our DFT code, HSE06 single point (16 atoms, 4×4×4 k-mesh): 47 s on 16 vCPUs (AMD EPYC).", "Our DFT code, r²SCAN DFPT Γ-point phonons, permittivity and Born charges with their ground state (16 atoms, 4×4×4 k-mesh, 4×4×4 k-mesh for the density and further k-points of its own for the field's response): 74 s on 16 vCPUs (AMD EPYC).", "pydefect, finite-size charge corrections, 8 runs: 2 to 3 s each on 4 vCPUs, summing to 19 s.", "Its runs, timed or not, include those on the perfect crystal, and the semilocal search for the defect's structures."]}}